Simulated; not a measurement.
{"formula": "LaZn11Al", "space_group": "C2/m", "property": "Bader charges", "method": {"name": "r²SCAN, with Bader's analysis of the density", "program": "our DFT code", "known_error": "In our tests on over 100 crystals, our DFT code's and VASP's mean charges of an element differed by 0.01 e in the median, and by about 0.3 e at most, in perchlorates, where our DFT code's match a calculation with all the electrons."}, "notes": ["Sites are numbered by element in the order of the structure's list, and are given only where an element's atoms differ by 0.05 e or more.", "A Bader charge is not an oxidation state: in a salt it's usually smaller, and in an alloy it also counts how the atoms share the space.", "Our own script averages the atoms' charges, and gives any maximum of the density on a bond between two like atoms of a non-metal or metalloid to those atoms.", "Electrons between the atoms, as in an electride, count as an atom's unless the density has a maximum there."], "values": {"mean_charges_e": {"La": 1.35, "Zn": -0.2, "Al": 0.82}, "charges_of_unlike_sites_e": {"Zn1": -0.39, "Zn2": -0.13, "Zn3": -0.27, "Zn4": -0.1}, "mean_basin_volumes_Å3": {"La": 21.8, "Zn": 15.7, "Al": 11.9}}, "structure": {"cell": {"a": 5.223, "b": 12.582, "c": 6.796, "beta": 112.31}, "sites": [["La", "2a", 0, 0, 0], ["Zn", "2d", 0, 0.5, 0.5], ["Zn", "4e", 0.25, 0.25, 0], ["Zn", "8j", 0.1091, 0.3861, 0.2236], ["Zn", "8j", 0.1788, 0.179, 0.3566], ["Al", "2c", 0, 0, 0.5]], "relaxed_in": "r²SCAN", "starting_structure": "a calculated one from the Alexandria database"}, "ground_state": {"method": "r²SCAN", "program": "our DFT code", "energy_above_hull_meV_per_atom": 42, "magnetic_order": "none"}, "run_times": {"this_property": ["Our DFT code, r²SCAN single point with Bader charges (13 atoms, 450 k-points): 24 s on 16 vCPUs (AMD EPYC)."]}}